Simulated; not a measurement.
{"formula": "CsAuUS3", "space_group": "Cmcm", "property": "effective masses", "method": {"name": "r²SCAN+rVV10 without spin–orbit coupling or phonons, as the bare bands' conductivity masses, averaged over each edge's carriers at 300 K", "program": "The DFT code and BoltzTraP2 26.3.1", "known_error": "We have no test on magnets or on bands as narrow as its holes', whose masses depend strongly on the functional, and whose real carriers often hop as small polarons."}, "notes": ["A carrier's mass is the harmonic mean over directions.", "The distance to the next band is the least at one k-point, among the states within 0.1 eV of the edge.", "A density-of-states mass is that of one band with both spins which would hold as many carriers.", "The moments are held in their order, which a real crystal may have lost at 300 K. Another order, even of nearly the same energy, can halve or double a heavy mass.", "Values are capped at 50 mₑ. A heavier mass is only rough, and the interpolation's noise can make it far too light.", "In reality an actinide's 5f bands are much changed by spin–orbit coupling and by correlation, which are left out, so the figures for any edge that is made of them are only a rough guide.", "Coordinates of k are in the reciprocal axes of the conventional cell.", "The remaining notes are on the crystal's structure and ground state.", "A partly filled 5f shell has several states in r²SCAN, and a calculation can end in one that is up to 0.1 eV per atom above the lowest, with another gap and another ranking of the magnetic orders.", "The ground state's moments on uranium are the spins alone, without the orbital moments that spin–orbit coupling brings. The real moments on uranium, and their order, may be quite different, or they may vanish.", "r²SCAN puts the filled 5f levels of uranium too high and the empty ones too low, so the real gap may be much wider than r²SCAN's.", "The ground state's two gaps alone don't show whether spin–orbit coupling has inverted the bands.", "With spin–orbit coupling a gap in r²SCAN+rVV10 is usually too narrow, unless the bands are inverted, so it needn't be nearer the real one than the gap without.", "r²SCAN+rVV10 can choose the wrong magnetic order, or give one to a crystal that really has none."], "caution": "Some of these results are doubtful; see the notes after them.", "values": {"electron_mass_mₑ": 2.9, "electron_masses_by_direction_mₑ": {"along c": 1.2, "along a": 5.0, "along b": 40}, "electron_density_of_states_mass_mₑ": 3.5, "effective_density_of_conduction_states_at_300_K_per_cm3": 1.6e+20, "conduction_bottom_at": "near k = (0.41, 0, 0)", "distance_to_the_next_conduction_band_of_its_spin_eV": 0.0, "distance_to_the_conduction_bottom_of_the_other_spin_eV": 0.89, "hole_mass_mₑ": 5.7, "hole_masses_by_direction_mₑ": {"along a": 3.0, "along c": 5.1, "along b": "over 50"}, "hole_density_of_states_mass_mₑ": 3.9, "effective_density_of_valence_states_at_300_K_per_cm3": 1.9e+20, "valence_top_at": "zone-boundary point k = (0, 1, 0)", "distance_to_the_next_valence_band_of_its_spin_eV": 0.0, "distance_to_the_valence_top_of_the_other_spin_eV": 0.9}, "structure": {"cell": {"a": 4.07, "b": 15.323, "c": 10.399}, "sites": [["Cs", "4c", 0, 0.2594, 0.25], ["Au", "4c", 0, 0.5535, 0.25], ["U", "4a", 0, 0, 0], ["S", "4c", 0, 0.946, 0.25], ["S", "8f", 0, 0.381, 0.5392]], "relaxed_in": "r²SCAN+rVV10", "starting_structure": "a calculated one from the Open Quantum Materials Database"}, "ground_state": {"method": "r²SCAN+rVV10", "program": "dft", "energy_above_hull_meV_per_atom": 0, "magnetic_order": "ferromagnetic", "kind_of_order_is_decided_in_this_method": false}, "notes_on_the_results": {"notes": ["Holes, whose edge lies at the zone-boundary point k = (0, 1, 0): 3.05 mₑ along a, 5.06 along c and 360 along b, with a harmonic mean of 5.68. Their density-of-states mass, that of one band with both spins which would hold as many carriers as all their valleys do, is 3.90 mₑ. At the edge's own wavevector, the next band of its spin lies 0.15 eV lower. Among the states within 0.1 eV of the edge, that vertical distance falls to zero. The other spin's edge lies about 0.90 eV lower.", "HSE06 puts the conduction bottom at zone-boundary point k = (0.5, 0.5, 0.5), so the electrons' masses may differ from these.", "HSE06 puts the valence top at zone-boundary point k = (0.5, 0.5, 0), so the holes' masses may differ from these.", "The gap of these bands, 0.48 eV, is well under HSE06's, 2.31, so their edges may be other states than the real ones, or have other shapes.", "The remaining notes are on the crystal's structure and ground state.", "The magnetic order is undecided, since the lowest states are too close to rank with confidence.", "The magnetic order is in doubt, since the runs that ranked the orders may have filled the orbitals differently."]}, "run_times": {"this_property": ["r²SCAN+rVV10 single point with band energies, 7 runs (12 atoms, 120 k-points, spin-polarised): from 13 s (bands at 1 k-point) to 69 s (bands at 320 k-points) on 16 vCPUs (Intel Xeon), summing to 4.1 min.", "BoltzTraP2, band interpolation and Boltzmann transport (12 atoms, 8 bands, 512 irreducible k-points): 14 s on 4 vCPUs (Intel Xeon).", "Together these used 66 vCPU-minutes."]}}